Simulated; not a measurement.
{"formula": "Sr2Pd4Sn3Sb", "space_group": "P-4m2", "property": "relaxed structure and formation energy", "method": {"name": "r²SCAN", "program": "dft", "known_error": "On alloys and other crystals with few anions or none in our tests, it missed measured formation enthalpies by 0.05 eV per atom and volumes by 1.5% on average. Its competing phases and elements may have used any of our builds. Put on one zero, their energies agreed within 0.13 meV per atom in nine of ten, but about one magnetic run in fifty ended in another state."}, "notes": ["A learned potential took the relaxation's first steps, and DFT finished it. No distortion of lower symmetry was looked for, except any that an order of spins or orbitals brings, so the crystal may be unstable against one.", "The values with spin–orbit coupling rest on a further run, with no atom moved. All the others leave it out.", "The hull is built from a list of measured and predicted phases of these elements, in the same method. Most of those were relaxed by a learned potential and then loosely by DFT, which in a few left the potential's cell as it was.", "In our tests the cohesive energies of 22 transition metals missed by 0.4 eV per atom on average, and a compound carries its elements' errors in proportion.", "The states at the Fermi level are averaged over about 0.1 eV.", "A label such as Pd1 counts that element's sites, in the structure's order.", "Our list of phases has no other structure of this formula, so none was compared.", "r²SCAN puts grey tin, the reference for Sn, about 0.1 eV per atom too far below white tin, the metal (against the real difference in Mehl et al., arXiv:2010.07168). So a metal's formation energy can be about 0.1 eV too high for each Sn atom, as our fit to measured intermetallics also finds, with a wide scatter. That changes its energy above the hull only where elemental Sn is a competing phase."], "values": {"formation_energy_eV_per_atom": -0.756, "energy_above_hull_meV_per_atom": 25, "cohesive_energy_eV_per_atom": 3.99, "band_gap_eV": 0.0, "states_at_fermi_level_per_eV_per_atom": 0.45, "unenhanced_sommerfeld_coefficient_mJ_per_K2_per_mol_of_atoms": 1.05, "density_g_per_cm3": 7.64, "volume_Å3_per_atom": 23.45, "magnetic_order": "none", "formation_energy_with_spin_orbit_eV_per_atom": -0.751, "band_gap_with_spin_orbit_eV": 0.0, "states_at_fermi_level_with_spin_orbit_per_eV_per_atom": 0.44, "dimensions_of_bonding": 3, "is_polar": false, "nearest_neighbours_Å": {"Pd–Sn": 2.67, "Pd–Sb": 2.72, "Sr–Pd": 3.51}, "neighbours": {"Sr": "8 Pd (4 at 3.51 and 4 at 3.58 Å), 7 Sn (2 at 3.57, 4 at 3.59 and 1 at 3.86 Å) and 2 Sb at 3.57 Å", "Pd1 and Pd2": "4 Sn at 2.67 Å, 4 Pd at 3.33 Å and 4 Sr at 3.51 Å", "Pd3": "3 Sn (1 at 2.67 and 2 at 2.72 Å), 2 Sb at 2.72 Å and 4 Sr at 3.58 Å", "Sn1": "4 Pd at 2.72 Å, 4 Sb at 3.33 Å and 4 Sr at 3.57 Å [distorted cuboctahedron]", "Sn2": "5 Pd at 2.67 Å and 5 Sr (4 at 3.59 and 1 at 3.86 Å)", "Sb": "4 Pd at 2.72 Å, 4 Sn at 3.33 Å and 4 Sr at 3.57 Å [distorted cuboctahedron]"}, "lowest_mixture_of_other_formulas": [{"formula": "SrPd2Sn2", "space_group": "P2_1/m", "share_of_atoms": 0.5, "formation_energy_eV_per_atom": -0.747, "structure_is_from": "OQMD"}, {"formula": "SrPd2SnSb", "space_group": "P2_1/m", "share_of_atoms": 0.5, "formation_energy_eV_per_atom": -0.815, "structure_is_from": "OQMD"}], "energy_above_that_mixture_meV_per_atom": 25}, "structure": {"cell": {"a": 4.709, "c": 10.573}, "sites": [["Sr", "2g", 0, 0.5, 0.2464], ["Pd", "1a", 0, 0, 0], ["Pd", "1b", 0.5, 0.5, 0], ["Pd", "2g", 0, 0.5, 0.6291], ["Sn", "1c", 0.5, 0.5, 0.5], ["Sn", "2g", 0, 0.5, 0.8814], ["Sb", "1d", 0, 0, 0.5]], "relaxed_in": "r²SCAN", "before_relaxation": {"source": "a calculated one from the Alexandria database", "space_group": "P-4m2", "cell": {"a": 4.693, "c": 10.874}, "sites": [["Sr", "2g", 0, 0.5, 0.2449], ["Pd", "1a", 0, 0, 0], ["Pd", "1b", 0.5, 0.5, 0], ["Pd", "2g", 0, 0.5, 0.6321], ["Sn", "1c", 0.5, 0.5, 0.5], ["Sn", "2g", 0, 0.5, 0.8795], ["Sb", "1d", 0, 0, 0.5]]}}, "notes_on_the_results": {"notes": ["The formation energy is relative to fcc Sr (ferromagnetic in r²SCAN, unlike the real metal; the moments lower that metal by about 8 meV per Sr atom), fcc Pd (ferromagnetic in r²SCAN, unlike the real metal; the moments lower that metal by about 10 meV per Pd atom), grey Sn and rhombohedral Sb.", "No lower state came from starting with parallel spins."]}, "run_times": {"relaxation_and_ground_state": ["The learned potential PET-MAD, first guess at the structure, which DFT may not use (10 atoms): 13 s on 4 vCPUs (AMD EPYC).", "r²SCAN single point, 5 runs (10 atoms): from 14 s (128 k-points, light settings) to 31 s (384 k-points) on 4 vCPUs (AMD EPYC), summing to 1.9 min.", "r²SCAN relaxation (10 atoms, 192 k-points, 5 steps): 14 s on 16 vCPUs (AMD EPYC).", "r²SCAN single point with band energies (10 atoms, 196 k-points, bands at 121 k-points): 18 s on 16 vCPUs (AMD EPYC).", "r²SCAN single point with density of states (10 atoms, 72 k-points, 576-point k-mesh for the density of states): 33 s on 4 vCPUs (AMD EPYC).", "r²SCAN+SOC single point with density of states (10 atoms, 72 k-points, 576-point k-mesh for the density of states): 33 s on 16 vCPUs (AMD EPYC).", "Together these used 28 vCPU-minutes."]}}